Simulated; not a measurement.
{"formula": "La3RuIn3Ge2", "space_group": "P-62m", "property": "electric field gradients and quadrupole couplings", "method": {"name": "r²SCAN", "program": "dft", "known_error": "In our tests on 74 crystals, 83 quadrupole couplings of various elements lay typically 10% from the measured ones, and within 25% four times in five, though small ones can be far off."}, "notes": ["The gradients are for atoms at rest. Vzz is the tensor's principal value of largest size. A coupling is the size of eQVzz/h, for the isotope's tabulated quadrupole moment Q (Stone, IAEA, INDC(NDS)-0833, 2021).", "Spin–orbit coupling is left out, which can move the gradients at and beside In. In our tests it moved some heavy elements' by next to nothing, and Bi's in Bi₂Se₃ by over half."], "caution": "Some of these results are doubtful; see the notes after them.", "structure": {"cell": {"a": 7.514, "c": 4.545}, "sites": [["La", "3f", 0.4008, 0, 0], ["Ru", "1a", 0, 0, 0], ["In", "3g", 0.7655, 0, 0.5], ["Ge", "2d", "1/3", "2/3", 0.5]], "relaxed_in": "r²SCAN", "starting_structure": "a calculated one from the Alexandria database"}, "values": {"sites": {"La": {"Vzz_1e21_V_per_m2": -2.79, "asymmetry": 0.22, "isotope": "139La", "quadrupole_coupling_size_MHz": 13.9, "highest_NQR_line_MHz": 2.97}, "Ru": {"Vzz_1e21_V_per_m2": 0.82, "asymmetry": 0.0, "isotope": "101Ru", "quadrupole_coupling_size_MHz": 9.1, "highest_NQR_line_MHz": 2.73}, "In": {"Vzz_1e21_V_per_m2": -17.6, "asymmetry": 0.22, "Vzz_axis": "along c", "isotope": "115In", "quadrupole_coupling_size_MHz": 328, "highest_NQR_line_MHz": 54.5}, "Ge": {"Vzz_1e21_V_per_m2": -11.1, "asymmetry": 0.0, "isotope": "73Ge", "quadrupole_coupling_size_MHz": 52.8, "highest_NQR_line_MHz": 8.8}}}, "ground_state": {"method": "r²SCAN", "program": "dft", "energy_above_hull_meV_per_atom": 6, "magnetic_order": "none"}, "notes_on_the_results": {"notes": ["By Löwdin's projections, In's p orbital along the axis of Vzz holds 0.85 electrons, and the two across it 0.62 each on average. These counts move charge from anions to cations, so they compare only between sites with like neighbours, and to about 0.03 electron. In our tests such counts followed large changes of a gradient, but not always those of about 10%.", "At La, Ru and Ge, a coarser mesh of k-points may change the gradient by up to a quarter, or by 0.04 × 10²¹ V/m² where it is small."]}, "run_times": {"this_property": ["r²SCAN single point with electric field gradients (9 atoms, 2,178 k-points): 25 s on 16 vCPUs (AMD EPYC).", "r²SCAN single point with electric field gradients (9 atoms, 1,134 k-points): 51 s on 4 vCPUs (AMD EPYC).", "r²SCAN single point (9 atoms, 539 k-points): 36 s on 4 vCPUs (AMD EPYC).", "Together these used 12 vCPU-minutes."]}}